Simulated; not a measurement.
{"subject": "Diffusion of one Zn adatom on Ta(100)", "series": ["Adatoms on Ta(100), in which the adatom changes", "Zn adatoms on metals' bcc (100) faces, in which the substrate's metal changes"], "substrate": "The cell has Ta₉₆ and one adatom, in 13.18 × 13.18 Å at 90°, and is 23.7 Å high. It was cut from the bcc crystal (a = 3.294 Å in r²SCAN+rVV10), and its lowest 32 atoms are held. The clean slab was relaxed in each semilocal method, also from one random shake, which found nothing lower by over 0.02 eV. No other reconstruction was tried, whatever the real face does.", "method": {"r²SCAN+rVV10": "Plane-wave PAW in the DFT code, with a cutoff of 450 eV (the middle of a smooth one), 3 × 3 k-points centred on Γ, Gaussian smearing of 0.15 eV extrapolated to zero, and a dipole correction. Spin is collinear, with a free moment. Each site and saddle is converged to 0.03 eV/Å on DFT's own forces, and each saddle's DFT curvature along its path is negative or nearly zero, unless a doubt says otherwise. Forces had an SCF tolerance of 1e-6 eV an atom, which is looser than the default. Each energy had the default, and the program's search for lower electronic states.", "PBEsol": "Converged in the same way at its own lattice constant (-0.4%), with a cutoff of 420 eV. Its points began at r²SCAN+rVV10's, and it had no search of its own for other sites or paths.", "RPBE": "Converged in the same way at its own lattice constant (+1.4%), with a cutoff of 420 eV. Its points began at r²SCAN+rVV10's, and it had no search of its own for other sites or paths.", "search": "The learned potential PET-MAD-S v1.6.0, corrected to this case's 14 r²SCAN+rVV10 points, proposed the structures. From 5 unlike places it found 1 site and traced 1 path between sites, and 2 exchanges with one surface atom, of which DFT followed the lowest if it came within about 0.6 eV of the hops. Every energy here is DFT's, but which sites a saddle joins, and the stability of each point in other directions, rest on that corrected potential. An exchange that DFT didn't follow can still end far below the adatom's lowest site.", "left_out": "The energies have no zero-point or thermal part, and no spin–orbit coupling. The cell is neutral, and the surface has no defects but those named."}, "known_errors": ["Against 87 measured barriers on flat faces, mostly of metals, r²SCAN+rVV10's median error is 26% (0.08 eV), more often too high than too low, which misses our mark of 20%. Between cases that share an adatom or a substrate and differ by over 0.1 eV, it has the right order in 169 of 186 pairs, with a mean error of 47% of the mean difference. The measurements have errors too, and those of different laboratories sometimes differ severalfold. On the 67 that all three have, the median errors are 25% in r²SCAN+rVV10, 26% in PBEsol and 19% in RPBE.", "Against 26 measured adsorption energies of metal atoms, nearly all on metals, r²SCAN+rVV10's median error is 26% (0.53 eV; always guessing the measured median gives 15%), and it binds too strongly in 21. That misses our mark of 10%.", "A harder search from other starts, begun on another potential, was made for 24 random cases of this sort. It changed none of 31 barriers by over 0.03 eV, and 2 more had a value in only one of the searches. Rearranged structures are only met by chance, and it met one over 0.1 eV below the usual search's lowest in 1 of those cases. In one its lowest site was 1.6 eV (20%) higher.", "In 15 random cases on flat metals, two more layers with a finer k-mesh and more vacuum changed barriers by a mean of 0.01 eV (2% of their mean size) and at most 0.03 eV, and adsorption energies by a mean of 0.04 eV (1% or less of their mean size) and at most 0.14 eV. In 1 case the larger cell gave no barrier. In one more the two cells' lowest sites were unlike structures, 2.8 eV apart.", "In 11 random cases on flat metals, a wider cell changed barriers by a mean of 0.01 eV (3% of their mean size) and at most 0.07 eV, and adsorption energies by a mean of 0.04 eV (1% of their mean size) and at most 0.11 eV. In one more the two cells' lowest sites were unlike structures, 1.1 eV apart."], "meanings": "An adsorption energy is from the clean slab and the free atom, and is negative where the atom binds. A barrier for hopping is the highest saddle on the lowest route that was found from the adatom's lowest site to a copy of it, less that site's energy. A structure counts as rearranged, and not as a site, if an atom of the slab has left its place, or if the adatom lies over 2 Å below where it would touch the slab from above (by covalent radii).", "energies_eV": {"barrier for hopping, in the easiest direction": {"r²SCAN+rVV10": 0.742, "PBEsol": 0.666, "RPBE": 0.431}, "adsorption energy": {"r²SCAN+rVV10": -1.948, "PBEsol": -1.807, "RPBE": -1.048}}, "agreement_between_methods": ["The barrier for hopping spans 0.311 eV among these 3 methods, or 51% of their mean size.", "The adsorption energy spans 0.900 eV among these 3 methods, or 56% of their mean size.", "They agree on the sign of each energy that more than one of them gives."], "rates_per_second": {"about": "At 25, 100, 250 and 400 °C, for crossing one copy of that saddle from the site that its barrier counts from, by transition-state theory with no tunnelling or recrossing. Every method takes r²SCAN+rVV10's prefactors, which treat the adatom alone, on a held slab, as a quantum harmonic oscillator. The prefactors haven't been checked against measurements, and an error of 0.1 eV in a barrier changes a rate 49-fold at 25 °C and 5.6-fold at 400 °C.", "hopping, in the easiest direction": {"prefactor": "5.4e12, 5.4e12, 5.4e12, 5.3e12 (from vibrations of 3.7, 3.7 and 4.1 THz at the site, and 2.8 and 3.8 THz across the saddle)", "r²SCAN+rVV10": "1.6e0, 5.1e2, 3.8e5, 1.5e7", "PBEsol": "3.0e1, 5.5e3, 2.1e6, 5.5e7", "RPBE": "2.8e5, 8.1e6, 3.8e8, 3.2e9", "fastest_over_slowest": "1.8e5, 1.6e4, 9.9e2, 2.1e2"}}, "routes_in_r²SCAN+rVV10": {"barrier for hopping, in the easiest direction": "Routes of this height span the whole plane. On the corrected potential one of them has 1 move, of 3.3 Å, and advances by (3.3, 0.0) Å."}, "sites_and_saddles_in_r²SCAN+rVV10": {"lowest site": {"place": "a fourfold hollow", "nearest_neighbours_A": "4 Ta at 2.75, 1 Ta at 2.85", "height_over_the_clean_slab's_outermost_atom_A": 1.44, "most_displaced_atom_of_the_slab": "Ta, by 0.07 Å", "adatom's_Bader_charge_e": -0.58, "adatom's_Hirshfeld_moment_muB": 0.27, "cell's_moment_muB": 1.23, "change_in_the_work_function_eV": 0.13, "atoms_around_the_adatom_A": "Zn 0.00 0.00 0.00; Ta -1.68 -1.68 -1.38; Ta -1.68 1.68 -1.38; Ta 1.68 -1.68 -1.38; Ta 1.68 1.68 -1.38; Ta 0.00 0.00 -2.85"}, "saddle of the hop": {"energy_over_the_lowest_site_eV": 0.742, "place": "a bridge", "nearest_neighbours_A": "2 Ta at 2.71", "height_over_the_clean_slab's_outermost_atom_A": 2.14, "most_displaced_atom_of_the_slab": "Ta, by 0.05 Å", "adatom's_Bader_charge_e": -0.25, "adatom's_Hirshfeld_moment_muB": 0.0, "change_in_the_work_function_eV": -0.1, "adatom's_rough_share_of_the_motion_along_the_path": 0.99, "atoms_around_the_adatom_A": "Zn 0.00 0.00 0.00; Ta -1.69 0.00 -2.11; Ta 1.69 0.00 -2.11; Ta 0.00 -1.63 -3.59; Ta 0.00 1.64 -3.59; Ta -1.65 -3.26 -2.14; Ta 1.65 -3.26 -2.14; Ta -1.65 3.26 -2.14; Ta 1.66 3.26 -2.14"}}, "clean_surface": {"work_function_eV": {"r²SCAN+rVV10": 3.9, "PBEsol": 3.87, "RPBE": 3.62}, "top_layer's_d_band_centre_from_the_Fermi_level_eV": {"r²SCAN+rVV10": {"Ta": 0.92}}}, "free_atom": {"moment_muB": {"r²SCAN+rVV10": 0.0, "PBEsol": 0.0, "RPBE": 0.0}}, "run_times": ["r²SCAN+rVV10 relaxation of a bulk metal in the DFT code (1 atoms): 12 s on 8 vCPUs (AMD EPYC).", "r²SCAN+rVV10 relaxation of a clean slab (96 atoms): 1,426 s on 16 vCPUs (AMD EPYC).", "search for sites and paths on the learned potential PET-MAD-S v1.6.0 (97 atoms): 133 s on 8 vCPUs (Intel Xeon).", "r²SCAN+rVV10 single points that steer the search in the DFT code, 3 runs (97 atoms): 12 to 29 s each on one H100.", "search for sites and paths on the learned potential PET-MAD-S v1.6.0, corrected to the DFT points so far, 2 runs (97 atoms): 198 to 233 s each on 8 vCPUs (AMD EPYC).", "r²SCAN+rVV10 points that settle a minimum, and its search for lower states, in the DFT code (97 atoms): 190 s on one H100.", "r²SCAN+rVV10 points that settle a saddle, and its search for lower states, in the DFT code (97 atoms): 72 s on one H100.", "r²SCAN+rVV10 single point of a clean slab, with the search for lower states, in the DFT code (96 atoms): 3,203 s on 16 vCPUs (AMD EPYC).", "r²SCAN+rVV10 states of a free atom in the DFT code (1 atoms): 23 s on 8 vCPUs (AMD EPYC).", "r²SCAN+rVV10 single points for the adatom's vibrations in the DFT code, 2 runs (97 atoms): 38 to 70 s each on one H100.", "PBEsol relaxation of a bulk metal in the DFT code (1 atoms): 8 s on 8 vCPUs (AMD EPYC).", "PBEsol relaxation of a clean slab, 2 runs (96 atoms): 50 to 502 s each on 16 vCPUs (AMD EPYC).", "PBEsol single point of a clean slab, with the search for lower states, in the DFT code (96 atoms): 601 s on 16 vCPUs (AMD EPYC).", "PBEsol states of a free atom in the DFT code (1 atoms): 11 s on 8 vCPUs (AMD EPYC).", "PBEsol points that settle a minimum, and its search for lower states, in the DFT code (97 atoms): 75 s on one H100.", "PBEsol points that settle a saddle, and its search for lower states, in the DFT code (97 atoms): 45 s on one H100.", "RPBE relaxation of a bulk metal in the DFT code (1 atoms): 9 s on 8 vCPUs (AMD EPYC).", "RPBE relaxation of a clean slab, 2 runs (96 atoms): 108 to 612 s each on 16 vCPUs (AMD EPYC, Intel Xeon).", "RPBE single point of a clean slab, with the search for lower states, in the DFT code (96 atoms): 774 s on 16 vCPUs (Intel Xeon).", "RPBE states of a free atom in the DFT code (1 atoms): 7 s on 8 vCPUs (AMD EPYC).", "RPBE points that settle a minimum, and its search for lower states, in the DFT code (97 atoms): 54 s on one H100.", "RPBE points that settle a saddle, and its search for lower states, in the DFT code (97 atoms): 58 s on one H100."]}